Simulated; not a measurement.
{"formula": "WMoSe2S2", "space_group": "P-3m1", "property": "orbital make-up of the electronic states", "method": {"name": "r²SCAN+rVV10, with Löwdin's projections of the states", "program": "our DFT code", "known_error": "In our tests on 61 crystals, our DFT code and VASP agreed within 0.05 eV on a centre and 1 point on a share nine times in ten, but another choice of orbitals often changes a share by 10 to 60% of itself, and typically moves a centre by 0.1 eV, or by 0.3 for an early metal's d and 0.7 for a metal's p."}, "notes": ["Our DFT code projects the states on free atoms' orbitals, made orthogonal by Löwdin's method, and our own script averages over energy, so counts and shares are approximate.", "A shell's centre is the mean energy of the middle 80% of its filled states, over all its element's atoms, and its marks are the means around their 10% and 90% points. Its count includes its share of the bonds, so a formally empty shell has one too.", "Energies are from the valence-band top, and states are counted down to −17 eV. A shell may have gaps between its marks, so its centre is a mean and needn't be a level. Weight in a distant band can pull a mark far out, and the centre too.", "The shares of the highest filled and the lowest empty state are means over any states that are degenerate with them. Those within 0.3 eV can differ, since a flatter band nearby can outweigh that state.", "The rest of the states lies in shells that aren't named, such as most elements' outer s, or in no orbital, as between the atoms. Most metals' empty p shells aren't projected on, so their neighbours' counts and shares take in part of that weight.", "These states are calculated without spin–orbit coupling, which would split Se 4p and W 5d."], "caution": "The crystal's structure or ground state is in some doubt; see the notes after the results.", "values": {"filled_shells": {"W 5d": {"electrons_per_atom": 4.9, "centre_eV": -3.99, "lower_mark_eV": null, "upper_mark_eV": -1.3}, "Mo 4d": {"electrons_per_atom": 5.3, "centre_eV": -2.95, "lower_mark_eV": -7.7, "upper_mark_eV": -0.8}, "Se 4p": {"electrons_per_atom": 4.2, "centre_eV": -3.48, "lower_mark_eV": -5.8, "upper_mark_eV": -1.2}, "S 3p": {"electrons_per_atom": 4.3, "centre_eV": -4.3, "lower_mark_eV": -6.7, "upper_mark_eV": -2.2}}, "shares_within_0.3_eV_of_the_valence_band_top_percent": {"Mo 4d": 35, "W 5d": 29, "S 3p": 15, "Se 4p": 15, "the rest": 6}, "shares_within_0.3_eV_of_the_conduction_band_bottom_percent": {"W 5d": 49, "Mo 4d": 20, "Se 4p": 12, "S 3p": 9, "the rest": 9}, "shares_of_the_highest_filled_state_percent": {"W 5d": 45, "S 3p": 23, "Mo 4d": 16, "Se 4p": 8, "the rest": 8}, "shares_of_the_lowest_empty_state_percent": {"W 5d": 82, "S 3p": 6, "the rest": 12}}, "structure": {"cell": {"a": 3.232, "c": 25.626}, "sites": [["W", "2d", "1/3", "2/3", 0.1209], ["Mo", "2d", "1/3", "2/3", 0.6291], ["Se", "2d", "1/3", "2/3", 0.3052], ["Se", "2d", "1/3", "2/3", 0.4366], ["S", "2d", "1/3", "2/3", 0.8189], ["S", "2d", "1/3", "2/3", 0.9393]], "relaxed_in": "r²SCAN+rVV10", "starting_structure": "a calculated one from the Alexandria database"}, "ground_state": {"method": "r²SCAN+rVV10", "program": "our DFT code", "energy_above_hull_meV_per_atom": 13, "magnetic_order": "none"}, "notes_on_the_results": {"notes": ["Part of W 5d lies far down, among the s bands, which pull its lower mark down to −9.6 eV, so that isn't given as a value.", "The remaining notes are on the crystal's structure and ground state.", "The crystal's relaxation began in space group P3m1 with 12 atoms in the primitive cell, and ended within 0.03 Å of the higher symmetry of space group P-3m1.", "At its size, the gap in r²SCAN+rVV10 is typically 20 to 40% too narrow, by our tests, and can be under half the real one."]}, "run_times": {"this_property": ["Our DFT code, r²SCAN+rVV10 single point with density of states (12 atoms, 363 k-points, 1,200-point k-mesh for the density of states): 22 s on 16 vCPUs (AMD EPYC)."]}}